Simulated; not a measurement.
{"formula": "AgBi2SbS6", "space_group": "R3", "property": "dielectric response", "method": {"name": "r²SCAN perturbation theory for the field, and r²SCAN+rVV10 finite displacements for the vibrations, at 0 K", "program": "dft", "known_error": "In our tests of r²SCAN on salts of Pb or Bi, without spin–orbit coupling, the static permittivity was typically 17% from the measured one and up to 68% (12 crystals), and the electronic permittivity was typically 26% too low where it was over 10 (6 crystals)."}, "notes": ["r²SCAN can greatly overstate the polar distortion of a salt of Pb or Bi, and the frequencies and the static permittivity may then be well off.", "The indices and the reflectance, at normal incidence, hold well below the gap and above the vibrations, and the polarisability is by Clausius and Mossotti's relation. A single permittivity is a mean over directions, and the single index and the reflectance follow from the mean electronic permittivity. The principal indices are listed lowest first, and the birefringence is their spread.", "Tensors have x along a and y in the plane of a and b, and a Born tensor is that of the atom at its site's listed position, with a row for each direction of the field. An element's sites are numbered in the structure's order.", "The listed frequencies are harmonic, at Γ and transverse, with each degenerate set given once. Stability away from Γ wasn't calculated.", "The static permittivity is for a cell that keeps its shape, so it leaves out any part from a piezoelectric strain.", "The remaining notes are on the crystal's structure and ground state.", "r²SCAN+rVV10 puts Cu's and Ag's filled d levels too high, so such a compound's gap is typically 0.6 to 1.1 eV too narrow, and can close."], "caution": "Some of these results are doubtful; see the notes after them.", "structure": {"cell": {"a": 6.931, "c": 17.429}, "sites": [["Ag", "3a", 0, 0, 0], ["Bi", "3a", 0, 0, 0.2288], ["Bi", "3a", 0, 0, 0.7499], ["Sb", "3a", 0, 0, 0.4355], ["S", "9b", 0.0057, 0.4038, 0.1815], ["S", "9b", 0.0588, 0.6799, 0.0072]], "relaxed_in": "r²SCAN+rVV10", "starting_structure": "a calculated one from the Alexandria database"}, "values": {"static_permittivity": 30.7, "electronic_permittivity": 10.9, "ionic_permittivity": 19.8, "refractive_index": 3.31, "principal_refractive_indices": [3.182, 3.367, 3.367], "birefringence": 0.185, "reflectance_below_the_gap": 0.287, "electronic_polarisability_Å3_per_formula_unit": 44.3, "static_permittivity_tensor": [[34.1, 0, 0], [0, 34.1, 0], [0, 0, 24.0]], "electronic_permittivity_tensor": [[11.3, 0, 0], [0, 11.3, 0], [0, 0, 10.1]], "born_charges_e": [{"site": "Ag", "mean": 0.86, "tensor": [[1.05, -0.03, 0], [0.03, 1.05, 0], [0, 0, 0.49]]}, {"site": "Bi1", "mean": 5.31, "tensor": [[5.32, -0.67, 0], [0.67, 5.32, 0], [0, 0, 5.28]]}, {"site": "Bi2", "mean": 5.35, "tensor": [[5.78, 0.85, 0], [-0.85, 5.78, 0], [0, 0, 4.48]]}, {"site": "Sb", "mean": 4.57, "tensor": [[4.49, 0.01, 0], [-0.01, 4.49, 0], [0, 0, 4.72]]}, {"site": "S1", "mean": -2.79, "tensor": [[-3.32, -0.09, -1.1], [0.1, -2.77, 0.79], [-0.83, 1.27, -2.27]]}, {"site": "S2", "mean": -2.57, "tensor": [[-3.08, -0.78, 1.52], [-0.85, -1.92, 0.94], [1.05, 0.66, -2.72]]}], "infrared_active_frequencies_cm-1": [35, 47, 59, 85, 105, 107, 144, 154, 189, 200, 215, 222, 244, 272, 274, 298, 304, 321], "permittivity_that_each_adds": [0.04, 5.33, 0.03, 0.03, 1.35, 1.99, 1.57, 3.02, 3.31, 0.01, 0.85, 1.52, 0.41, 0.1, 0.11, 0.02, 0.11, 0.0], "other_optical_frequencies_cm-1": [], "highest_polar_longitudinal_frequency_cm-1": 321}, "ground_state": {"method": "r²SCAN+rVV10", "program": "dft", "energy_above_hull_meV_per_atom": 69, "magnetic_order": "none"}, "notes_on_the_results": {"notes": ["The least direct gap is only 1.00 eV in r²SCAN+rVV10, whose gaps are usually too narrow, and spin–orbit coupling is left out, so the electronic permittivity and the figures that follow from it may be far off.", "Of the 19.8 that the ions add to the mean permittivity, 5.33 comes from the vibration at 47 cm⁻¹ (kinetic energy 77% Bi and 11% Ag), 3.31 from that at 189 cm⁻¹ (81% S and 15% Sb) and 3.02 from that at 154 cm⁻¹ (84% S and 11% Bi). The polar vibrations' mean frequency, weighted by what each adds and taken over inverse squares, is 80 cm⁻¹.", "The lowest optical vibration's kinetic energy is 85% Ag, and the highest one's 95% S."]}, "run_times": {"this_property": ["r²SCAN+rVV10 finite-difference Γ-point phonons with their ground state (10 atoms, 98 k-points): 2.8 min on 16 vCPUs (Intel Xeon).", "r²SCAN DFPT permittivity and Born charges with their ground state (10 atoms, 98 k-points, further k-points of its own for the field's response): 26 s on 16 vCPUs (Intel Xeon).", "Together these used 51 vCPU-minutes."]}}